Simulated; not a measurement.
{"formula": "Na2Al2Si3O10·3H2O", "space_group": "Cc", "property": "relaxed structure and formation energy", "method": {"name": "r²SCAN", "program": "dft", "known_error": "On oxides and halides in our tests, it missed measured formation enthalpies by 0.07 eV per atom and volumes by 1% on average. Its competing phases and elements may have used any of our builds. Put on one zero, their energies agreed within 0.13 meV per atom in nine of ten, but about one magnetic run in fifty ended in another state."}, "notes": ["DFT took every step of the relaxation. No distortion of lower symmetry was looked for, except any that an order of spins or orbitals brings, so the crystal may be unstable against one.", "The hull is built from a list of measured and predicted phases of these elements, in the same method. Most of those were relaxed by a learned potential and then loosely by DFT, which in a few left the potential's cell as it was.", "The formation energy leaves out zero-point energy, which matters with so much hydrogen.", "A label such as Na1 counts that element's sites, in the structure's order.", "The gap in r²SCAN is typically 20 to 30% too narrow, by our tests."], "caution": "Some of these results are doubtful; see the notes after them.", "structure": {"cell": {"a": 6.478, "b": 19.244, "c": 9.928, "beta": 111.26}, "sites": [["Na", "4a", 0, 0.1211, 0], ["Na", "4a", 0.176, 0.3289, 0.6725], ["Al", "4a", 0.1821, 0.2155, 0.432], ["Al", "4a", 0.2784, 0.0411, 0.6108], ["H", "4a", 0.1068, 0.459, 0.5221], ["H", "4a", 0.3129, 0.4719, 0.6573], ["H", "4a", 0.3568, 0.1368, 0.8958], ["H", "4a", 0.3217, 0.2113, 0.9424], ["H", "4a", 0.5784, 0.4875, 0.352], ["H", "4a", 0.3695, 0.5032, 0.3825], ["Si", "4a", 0.0637, 0.3302, 0.2071], ["Si", "4a", 0.3267, 0.3649, 0.9982], ["Si", "4a", 0.3644, 0.0803, 0.3315], ["O", "4a", 0.0158, 0.0778, 0.5526], ["O", "4a", 0.1228, 0.3979, 0.8605], ["O", "4a", 0.2016, 0.2974, 0.3637], ["O", "4a", 0.3205, 0.1623, 0.9692], ["O", "4a", 0.2254, 0.1503, 0.3248], ["O", "4a", 0.2449, 0.4371, 0.5824], ["O", "4a", 0.2334, 0.3404, 0.1207], ["O", "4a", 0.2661, 0.0414, 0.1783], ["O", "4a", 0.3581, 0.0288, 0.4598], ["O", "4a", 0.4617, 0.0969, 0.735], ["O", "4a", 0.365, 0.2215, 0.6121], ["O", "4a", 0.4248, 0.4727, 0.3253], ["O", "4a", 0.4096, 0.2976, 0.931]], "relaxed_in": "r²SCAN", "before_relaxation": {"source": "a calculated one from the Materials Project", "space_group": "Cc", "cell": {"a": 6.602, "b": 19.339, "c": 9.963, "beta": 108.25}, "sites": [["Na", "4a", 0, 0.1415, 0], ["Na", "4a", 0.0314, 0.3309, 0.5627], ["Al", "4a", 0.1978, 0.2152, 0.38], ["Al", "4a", 0.2763, 0.038, 0.5526], ["H", "4a", 0.1518, 0.4613, 0.503], ["H", "4a", 0.226, 0.436, 0.6603], ["H", "4a", 0.2536, 0.1532, 0.7988], ["H", "4a", 0.2821, 0.2287, 0.865], ["H", "4a", 0.3928, 0.439, 0.2304], ["H", "4a", 0.4239, 0.492, 0.3588], ["Si", "4a", 0.0552, 0.3308, 0.1491], ["Si", "4a", 0.3417, 0.3712, 0.9536], ["Si", "4a", 0.3886, 0.0808, 0.2845], ["O", "4a", 0.0042, 0.0635, 0.4878], ["O", "4a", 0.14, 0.3908, 0.8088], ["O", "4a", 0.166, 0.2974, 0.3046], ["O", "4a", 0.224, 0.1818, 0.8723], ["O", "4a", 0.2414, 0.1503, 0.2692], ["O", "4a", 0.2442, 0.4274, 0.5675], ["O", "4a", 0.2471, 0.3569, 0.0845], ["O", "4a", 0.3151, 0.0443, 0.1311], ["O", "4a", 0.3911, 0.0309, 0.415], ["O", "4a", 0.4068, 0.1049, 0.6666], ["O", "4a", 0.4093, 0.227, 0.5391], ["O", "4a", 0.4214, 0.4431, 0.3317], ["O", "4a", 0.4537, 0.301, 0.9177]]}}, "values": {"formation_energy_eV_per_atom": -2.301, "energy_above_hull_meV_per_atom": 28, "cohesive_energy_eV_per_atom": 5.16, "band_gap_eV": 5.3, "gap_is_direct": true, "least_direct_gap_eV": 5.3, "density_g_per_cm3": 2.29, "volume_Å3_per_atom": 11.09, "magnetic_order": "none", "dimensions_of_bonding": 3, "is_polar": true, "nearest_neighbours_Å": {"H–O": 0.97, "Si–O": 1.59, "Al–O": 1.73, "Na–O": 2.34}, "neighbours": {"Na1": "6 O (5 at 2.34 to 2.50 and 1 at 3.07 Å) [1 more O at 3.45 Å]", "Na2": "5 O at 2.37 to 2.58 Å [1 more O at 3.19 Å]", "Al1 and Al2": "4 O at 1.73 to 1.78 Å [AlO₄ tetrahedron, angles 103 to 118°]", "H1, H3 and H6": "1 O at 0.97 Å, facing 1 O at 2.02 to 2.16 Å (O–H···O 135 to 171°)", "H2, H4 and H5": "1 O at 0.98 Å, facing 1 O at 1.77 to 1.91 Å (O–H···O 160 to 169°)", "Si1, Si2 and Si3": "4 O at 1.59 to 1.65 Å [SiO₄ tetrahedron, angles 105 to 114°]", "O1, O9 and O10": "1 Si at 1.59 to 1.63 Å and 1 Al at 1.74 to 1.77 Å (Si–O–Al 129 to 159°)", "O2": "2 Si at 1.65 Å (135° apart) and 1 Na at 2.41 Å", "O3, O8, O11 and O13": "1 Si at 1.61 to 1.63 Å, 1 Al at 1.74 to 1.78 Å (Si–O–Al 126 to 137°) and 1 Na at 2.48 to 2.58 Å", "O4 and O6": "2 H at 0.97 to 0.98 Å (103 to 105° apart) and 2 Na at 2.34 to 2.46 Å (Na–O–Na 88 to 122°)", "O5": "1 Si at 1.61 Å, 1 Al at 1.73 Å (Si–O–Al 143°) and 1 Na at 3.07 Å", "O7": "2 Si at 1.61 and 1.63 Å (160° apart)", "O12": "2 H at 0.97 and 0.98 Å (103° apart) and 1 Na at 2.43 Å"}, "shortest_distances_of_other_pairs_Å": {"Al–Si": 3.03, "Si–Si": 3.04, "Na–Si": 3.1, "Na–Al": 3.25, "Na–Na": 3.3, "Al–Al": 3.74}, "lowest_mixture_of_other_formulas": [{"formula": "Na2Al2Si3O10·2H2O", "space_group": "Fdd2", "share_of_atoms": 0.885, "formation_energy_eV_per_atom": -2.496, "structure_is_from": "the Materials Project"}, {"formula": "H2O", "space_group": "Cmc2_1", "share_of_atoms": 0.115, "formation_energy_eV_per_atom": -1.045, "structure_is_from": "the Materials Project"}], "energy_above_that_mixture_meV_per_atom": 28}, "measured": ["Measured on Na2Al2Si3O10(H2O)3 (paranatrolite): density 2.2 g/cm³ (calculated from X-ray cell)."], "notes_on_the_results": {"notes": ["The crystal's relaxation moved far from the starting structure.", "Through its 6 O, Na1 shares an edge with 1 Si, and corners with 2 Na (Na–O–Na 88 to 122°), 3 Al and 1 Si. Through its 5 O, Na2 shares an edge with 1 Si, and corners with 2 Na (Na–O–Na 88 to 122°), 2 Al and 2 Si. Through its 4 O, Al1 shares corners with 4 Na and 4 Si. Through its 4 O, Al2 shares corners with 1 Na and 4 Si. Through its 4 O, Si1 shares corners with 2 Na, 3 Al and 1 Si (Si–O–Si 160°). Through its 4 O, Si2 shares an edge with 1 Na, and corners with 2 Al and 2 Si (Si–O–Si 135 to 160°). Through its 4 O, Si3 shares an edge with 1 Na, and corners with 1 Na, 3 Al and 1 Si (Si–O–Si 135°).", "Started from a learned potential's guess instead, DFT ends with 30 of the 52 atoms over 0.15 Å from the places that are given, by up to 2.10 Å for H, in a cell that is strained by up to 2%. That is 151 meV lower for all 52 atoms together, though on another k-mesh.", "The formation energy is relative to bcc Na, fcc Al, H₂ molecules, diamond Si and O₂ molecules.", "Another structure of this formula, one from the Materials Project in space group Cc too, is level with the crystal, and its volume is about 2% larger.", "No moments survive from a start with parallel spins.", "The band gap is direct, at Γ. The valence bands are as high at the zone-boundary point k = (0, 1, 0), to within 0.01 eV. Here k is in the reciprocal axes of the conventional cell."]}, "run_times": {"relaxation_and_ground_state": ["The learned potential PET-MAD, first guess at the structure, which DFT may not use (52 atoms): 74 s on 4 vCPUs (AMD EPYC).", "r²SCAN single point, 4 runs (52 atoms): from 19 s (20 k-points, spin-polarised) to 31 s (80 k-points) on 16 vCPUs (AMD EPYC), summing to 99 s.", "r²SCAN relaxation, 3 runs (52 atoms): from 14 s (20 k-points, 2 steps) to 35 s (10 k-points, 15 steps) on 16 vCPUs (AMD EPYC), summing to 73 s.", "r²SCAN single point with band energies, 2 runs (52 atoms, 20 k-points): 22 s (bands at 19 k-points) and 40 s (bands at 64 k-points) on 16 vCPUs (AMD EPYC).", "Together these used 67 vCPU-minutes."]}}